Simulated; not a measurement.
{"formula": "W3MoTe4Se4", "space_group": "P3m1", "property": "orbital make-up of the electronic states", "method": {"name": "r²SCAN+rVV10, with Löwdin's projections of the states", "program": "our DFT code", "known_error": "In our tests on 61 crystals, our DFT code and VASP agreed within 0.05 eV on a centre and 1 point on a share nine times in ten, but another choice of orbitals often changes a share by 10 to 60% of itself, and typically moves a centre by 0.1 eV, or by 0.3 for an early metal's d and 0.7 for a metal's p."}, "notes": ["Our DFT code projects the states on free atoms' orbitals, made orthogonal by Löwdin's method, and our own script averages over energy, so counts and shares are approximate.", "A shell's centre is the mean energy of the middle 80% of its filled states, over all its element's atoms, and its marks are the means around their 10% and 90% points. Its count includes its share of the bonds, so a formally empty shell has one too.", "Energies are from the valence-band top, and states are counted down to −17 eV. A shell may have gaps between its marks, so its centre is a mean and needn't be a level. Weight in a distant band can pull a mark far out, and the centre too.", "The shares of the highest filled and the lowest empty state are means over any states that are degenerate with them. Those within 0.3 eV can differ, since a flatter band nearby can outweigh that state.", "The rest of the states lies in shells that aren't named, such as most elements' outer s, or in no orbital, as between the atoms. Most metals' empty p shells aren't projected on, so their neighbours' counts and shares take in part of that weight.", "These states are calculated without spin–orbit coupling, which would split Se 4p, Te 5p and W 5d, and could mix or swap the make-up of the band edges.", "The remaining notes are on the crystal's structure and ground state.", "The ground state's two gaps alone don't show whether spin–orbit coupling has inverted the bands.", "With spin–orbit coupling a gap in r²SCAN+rVV10 is usually too narrow, unless the bands are inverted, so it needn't be nearer the real one than the gap without."], "caution": "The crystal's structure or ground state is in some doubt; see the notes after the results.", "values": {"filled_shells": {"W 5d": {"electrons_per_atom": 5.1, "centre_eV": -2.79, "lower_mark_eV": -7.2, "upper_mark_eV": -0.7}, "Mo 4d": {"electrons_per_atom": 5.2, "centre_eV": -3.32, "lower_mark_eV": null, "upper_mark_eV": -1.3}, "Te 5s": {"electrons_per_atom": 1.8, "centre_eV": -11.43, "lower_mark_eV": -13.0, "upper_mark_eV": -6.1}, "Te 5p": {"electrons_per_atom": 4.1, "centre_eV": -3.36, "lower_mark_eV": -6.1, "upper_mark_eV": -0.9}, "Se 4p": {"electrons_per_atom": 4.2, "centre_eV": -3.95, "lower_mark_eV": -6.1, "upper_mark_eV": -1.9}}, "shares_within_0.3_eV_of_the_valence_band_top_percent": {"W 5d": 65, "Te 5p": 26, "Se 4p": 2, "Mo 4d": 1, "the rest": 7}, "shares_within_0.3_eV_of_the_conduction_band_bottom_percent": {"Mo 4d": 78, "Se 4p": 11, "W 5d": 5, "the rest": 6}, "shares_of_the_highest_filled_state_percent": {"W 5d": 79, "Te 5p": 16, "the rest": 4}, "shares_of_the_lowest_empty_state_percent": {"Mo 4d": 83, "Se 4p": 10, "the rest": 7}}, "structure": {"cell": {"a": 3.415, "c": 27.37}, "sites": [["W", "1a", 0, 0, 0], ["W", "1a", 0, 0, 0.4854], ["W", "1b", "1/3", "2/3", 0.7357], ["Mo", "1b", "1/3", "2/3", 0.2493], ["Te", "1a", 0, 0, 0.6681], ["Te", "1a", 0, 0, 0.8033], ["Te", "1b", "1/3", "2/3", 0.0676], ["Te", "1b", "1/3", "2/3", 0.9324], ["Se", "1a", 0, 0, 0.19], ["Se", "1a", 0, 0, 0.3086], ["Se", "1b", "1/3", "2/3", 0.426], ["Se", "1b", "1/3", "2/3", 0.5449]], "relaxed_in": "r²SCAN+rVV10", "starting_structure": "a calculated one from the Alexandria database"}, "ground_state": {"method": "r²SCAN+rVV10", "program": "our DFT code", "energy_above_hull_meV_per_atom": 61, "magnetic_order": "none"}, "notes_on_the_results": {"notes": ["Part of Mo 4d lies far down, among the s bands, which pull its lower mark down to −7.6 eV, so that isn't given as a value.", "The remaining notes are on the crystal's structure and ground state.", "In r²SCAN+rVV10, a gap as narrow as this crystal's is often half the real one, or less."]}, "run_times": {"this_property": ["Our DFT code, r²SCAN+rVV10 single point with density of states (12 atoms, 300 k-points, 1,083-point k-mesh for the density of states): 50 s on 16 vCPUs (AMD EPYC)."]}}